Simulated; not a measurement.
{"formula": "Bi2MgO6", "space_group": "P4_2/mnm", "property": "core-level binding energy in X-ray photoemission", "of": {"line": "O 1s"}, "method": {"name": "HSE06 without the valence electrons' spin–orbit coupling, with a core electron taken out of one atom in a supercell of 72 atoms, and the valence electrons relaxed (ΔSCF)", "program": "dft", "known_error": "In our tests without moments, this calculation in HSE06 missed 25 measured lines of B to Ti by 0.45 eV on average, mostly on the low side."}, "notes": ["The hole leaves the supercell charged. The DFT code adds 0.35 eV for its periodic images, with the electrons' permittivity of 6.0 that it gives in r²SCAN.", "Counted from the valence band's top, an energy tells as much of that top as of the atom's charge, and a spectrum that is counted from the Fermi level would lie higher.", "The sites of O are numbered as the structure lists them, and a value without a site is the mean over its atoms.", "The energies are the calculation's own, with no measured line to set their scale. In the supercell, the DFT code's search for a lower state of the electrons was off. Satellites, vibrations and surfaces are left out.", "The remaining notes are on the crystal's structure and ground state.", "The ground state's two gaps alone don't show whether spin–orbit coupling has inverted the bands."], "caution": "The crystal's structure or ground state is in some doubt; see the notes after the results.", "structure": {"cell": {"a": 4.843, "c": 9.762}, "sites": [["Bi", "4e", 0, 0, 0.333], ["Mg", "2a", 0, 0, 0], ["O", "4f", 0.3035, 0.3035, 0], ["O", "8j", 0.3075, 0.3075, 0.3344]], "relaxed_in": "r²SCAN", "starting_structure": "a calculated one from the Materials Project"}, "values": {"binding_energy_from_the_valence_band_top_eV": 526.34, "binding_energy_from_the_valence_band_top_by_site_eV": {"O1": 526.32, "O2": 526.35}, "counted_from": "the valence band's top"}, "ground_state": {"method": "r²SCAN", "program": "dft", "energy_above_hull_meV_per_atom": 14, "magnetic_order": "none"}, "notes_on_the_results": {"notes": ["The same calculation in plain r²SCAN gives a mean of 527.87 eV. Part of that difference is the core's own, and alike in all of the element's crystals.", "The remaining notes are on the crystal's structure and ground state.", "In r²SCAN, a gap as narrow as this crystal's is often half the real one, or less."]}, "run_times": {"this_property": ["HSE06 single point (18 atoms, 108 k-points): 44 s on 16 vCPUs (AMD EPYC).", "r²SCAN DFPT permittivity and Born charges with their ground state (18 atoms, 150 k-points, 256-point k-mesh for the density and further k-points of its own for the field's response): 1.8 min on 16 vCPUs (AMD EPYC).", "pydefect, image-charge correction: 2 s on 4 vCPUs (AMD EPYC).", "HSE06 ΔSCF core-level binding energy from a ground state and a spin-polarised core-hole run, 2 runs (72 atoms, 3×3×3 k-mesh): 27 to 34 min each on 32 vCPUs.", "r²SCAN single point (18 atoms, 108 k-points): 8 s on 4 vCPUs (AMD EPYC).", "r²SCAN ΔSCF core-level binding energy from a ground state and a spin-polarised core-hole run, 2 runs (72 atoms, 3×3×3 k-mesh): 2.5 to 3.4 min each on 16 vCPUs (AMD EPYC).", "Together these used 35 vCPU-hours."]}}